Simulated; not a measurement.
{"formula": "PaBe13", "space_group": "Fm-3c", "property": "optical response and colour of a metal", "method": {"name": "r²SCAN", "program": "dft", "known_error": "In our tests on 21 metals, its reflectance near 633 nm missed the measured one by 4 percentage points in the median, but by 19 to 28 in copper, TiN and AuAl₂, and in an earlier test by 38 in VN."}, "notes": ["The spectrum is that of independent particles, without local fields or spin–orbit coupling. The free electrons' damping isn't calculated, but taken as 0.1 eV. The transitions between bands are smeared by 0.1 eV, and their lifetimes, which would smooth peaks and dips, are left out.", "A reflectance is a flat surface's at normal incidence, and the colour is that of its mirror reflection in daylight. They and ε are means over polarisations. The film is free-standing and has that mean ε, and the sunlight is AM1.5G. The sphere is far smaller than the wavelength, and a value for a range is a mean over photon energy.", "Correlation, which makes the electrons of a narrow f band heavier, is left out, so the real plasma energies are probably lower. r²SCAN misplaces the f levels of Pa, so the transitions from or to them are unreliable.", "The lowest plasmon is taken as the first energy at which ε₁ rises through zero with an ε₂ under 2, or under 5 if that zero is sharp. The strongest peak of energy loss can lie far higher. Over 8 eV ε₁ often grazes zero, so the plasmon can be many eV wide, and another zero could have counted. Its energy hasn't been tested against measurement.", "The remaining notes are on the crystal's structure and ground state.", "Few compounds of Pa have been made, so a missing competing phase is likelier than usual.", "DFT can miss strong correlation in the 5f bands of protactinium, so the real states at the Fermi level may be quite different."], "values": {"unscreened_plasma_energy_of_free_electrons_eV": 3.07, "lowest_plasmon_eV": 17.84, "interband_onset_eV": null, "reflectance_percent": {"450 nm": 53, "550 nm": 52, "633 nm": 50, "650 nm": 50}, "permittivity_at_633_nm": {"ε1": 7.6, "ε2": 21}, "interband_ε2": {"0.5 eV": 70, "0.75 eV": 50, "1 eV": 41, "1.25 eV": 20, "1.5 eV": 15, "2 eV": 22, "3 eV": 19, "5 eV": 11}, "colour_CIELAB": {"L*": 77, "a*": 0, "b*": -2, "C*": 2}, "sunlight_absorbed_by_an_opaque_piece_percent": 44, "daylight_through_a_10_nm_film_percent": 20, "absorption_of_a_small_sphere_in_water_um2_per_um3": {"400 to 700 nm": 11, "700 to 1350 nm": 6.2}, "mean_interband_ε2_from_800_to_2500_nm": 36}, "structure": {"cell": {"a": 10.203}, "sites": [["Pa", "8a", 0.25, 0.25, 0.25], ["Be", "8b", 0, 0, 0], ["Be", "96i", 0, 0.1152, 0.1758]], "relaxed_in": "r²SCAN", "starting_structure": "a calculated one from the Materials Project"}, "ground_state": {"method": "r²SCAN", "program": "dft", "energy_above_hull_meV_per_atom": 0, "magnetic_order": "none"}, "notes_on_the_results": {"notes": ["The mean ε₁ first rises through zero at 1.44 eV, but with an ε₂ of 16 that is too damped to count as a plasmon. The lowest zero that is sharp, or has little loss, is the plasmon at 17.84 eV.", "Up to 8 eV, the mean ε₂ of the transitions between bands has local peaks of 22 at 2.1 eV and 12 at 5.2 eV. It is already over 1 at 0.3 eV, the lowest energy that is looked at, so no onset is given. A clear window, in which it stays under 1 just above the plasmon, is looked for only where the plasmon lies under 5 eV.", "Between 0.5 and 5 eV, a small sphere of it in water absorbs with its most prominent peak at 1.44 eV, where its cross-section for each volume is 9.3 μm² per μm³ and ε is 0.02 + 16i. By 5 eV that cross-section has risen further, to 44. The sphere's plasmon needs ε₁ near −3.5 and a small ε₂."]}, "run_times": {"this_property": ["r²SCAN single point with independent-particle optics (28 atoms, 6×6×6 k-mesh, 115 empty bands): 9.1 min on 4 vCPUs (AMD EPYC)."]}}